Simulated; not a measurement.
{"property": "XPS core-level shifts at a defect", "host": "silicon", "formula": "Si", "space_group": "Fd-3m", "defect": "Al on a site of Si next to Au on a site of Si", "symbol": "Al_Si–Au_Si(-2)", "charge": -2, "series": ["Core-level shifts of Al in silicon", "Core-level shifts of Au in silicon", "Core-level shifts of the host's atoms around a guest on a site of Si next to Au on a site of Si in silicon"], "method": "Every value is calculated by DFT, and not measured, in the plane-wave PAW program VASP 6.6.1. The cell has 216 sites, on a lattice from r²SCAN in our DFT code, with one mean-value k-point, a cutoff of 320 eV and the PAW files Al_GW, Au and Si_GW. The start is the lowest state of this charge in an earlier search of many sites, shapes and spins, in r²SCAN and HSE06. Its relaxation is in the meta-GGA r²SCAN, as a closed shell. That state's bonds, charges and core levels are used to choose at most three atoms, within 5.5 Å of the defect. On that structure, r²SCAN, the screened hybrid HSE06 and the GGA PBEsol give each one's binding energy as the difference of two total energies (ΔSCF), without and with a whole core hole. Its electron leaves the cell, the valence electrons relax, and the atoms and the other core electrons are held. The hole has no spin, and there is no spin–orbit coupling. Such an energy holds a constant of the PAW file, so only its shift is given, from a reference in the same supercell. Our own code aligns each cell with the perfect one by its far atoms' core levels, and takes out the potential of a charged defect's images, as Kumagai and Oba's point charges (Phys. Rev. B 89, 195205) in the crystal's calculated static permittivity. The warm-ups start from neutral atoms' density, which in a charged cell draws a harmless warning from VASP's mixer (BRMIX).", "definitions": "A positive shift is to a higher binding energy. It's that between two peaks of one sample, with one Fermi level, in the limit of few defects. A defect that moves the Fermi level also moves all the peaks together, which isn't counted. A charged defect's own potential is counted, with no screening by free carriers or by a nearby defect of the other sign. The initial-state part is from the Kohn–Sham core level in the ground state, and the screening part is the rest, which is negative where the electrons screen the hole better than at the reference. The final state is the one that an SCF with a closed shell reached, and there are no satellites, widths or intensities. Few atoms lie beside a dilute defect, so a shift doesn't show that its peak could be seen. A small v is a vacancy.", "lab_check": "This method missed its lab check, whose mark was a mean miss of 25%. On 36 shifts of a host's atom with one or two known bonds changed, r²SCAN's mean miss was 0.63 eV, or 56% of the measured shifts' mean size (59% in HSE06 and 52% in PBEsol). Of the 34 that were measured at 0.3 eV or more, it gave 33 the right sign and 1 almost no shift, but it gave the smaller shift of Si–H in silicon the wrong sign. All are lines of O, C, Si, Ge or As, so no metal's line was checked, and none was measured at a lone defect in a bulk crystal. They are of the same bond at a surface, at an interface or in a film, where its strain, screening and charge differ. Our shift was too large in 13 of the 14 where our defect was charged (mostly O–H), and too small in 15 of the 22 where it was neutral. On 6 shifts between two forms of a guest, mostly in heavily doped or implanted samples, r²SCAN's mean miss was 2.55 eV (89%), with every sign right. Most of that miss is from two shifts in SiO₂ between forms of opposite charge, which it made about 2.5 times too large.", "known_error": "In our tests in r²SCAN, a cell about twice as large moved 35 shifts at 16 charged defects by a mean 0.02 eV (1.5% of their mean size) and at most 0.08, and 12 shifts at 6 neutral ones by a mean 0.04 eV (6%) and at most 0.15, at a deep defect in silicon. A cutoff of 600 eV with harder PAW files for the light elements moved 20 shifts by a mean 0.01 eV (0.7%). Like atoms' core levels in the perfect cells differ by up to 0.04 eV, and mostly by under 0.01, so a shift of under 0.1 eV means little. Searching 61 defects again, with three times the random moves, found a lower state at 7 of their 183 stable charges (4%).", "notes": ["Of the reference Au_Si(-1): In the search for starts, another spin was too close to this closed shell to tell which is lower.", "With one k-point, atoms that should be alike beside a deep defect in silicon can differ in their places and shifts, and the most shifted of them is the one given. ", "In our tests on a few gas molecules, the frozen core of this PAW file for Al put two Al 2p shifts a mean 0.15 eV (12%) off all-electron ΔSCF's in PySCF.", "Au's PAW file holds its 5s and 5p shells frozen. It wasn't tested, but in our tests on gas molecules such files made W's and Pt's 4f shifts 31 and 4% larger than all-electron ΔSCF's in PySCF.", "In our tests on a few gas molecules, the frozen core of this PAW file for Si made Si 2p shifts about 10% larger than all-electron ΔSCF's in PySCF with bonds to F or Cl, and about 20% with bonds to O."], "lines": [{"line": "Al 2p", "atom": "Al1", "which": "the defect's own Al", "neighbours_in_r²SCAN": "3 Si at 2.43 to 2.44 Å and 1 Au at 2.47 Å", "against": "the line of Al_Si(-1) in the same crystal", "note": "With the hole the lowest empty level lies only 0.16 eV in PBEsol above the highest filled one, at this k-point. So some charge may have fallen towards that hole, or another final state may lie close by, and this shift is less sure.", "shift_eV": {"r²SCAN": 0.57, "HSE06": 0.66, "PBEsol": 0.48}, "agreement_between_methods": "The three methods agree on the sign. They span 0.18 eV, or 32% of their mean size.", "parts_in_r²SCAN_eV": {"initial_state": 0.59, "screening": -0.02}, "alignment_and_images_included_in_r²SCAN_eV": -0.2, "reference_sites_in_r²SCAN": [{"neighbours": "4 Si at 2.41 to 2.42 Å"}]}, {"line": "Au 4f", "atom": "Au2", "which": "the defect's own Au", "neighbours_in_r²SCAN": "3 Si at 2.36 Å and 1 Al at 2.47 Å", "against": "the line of Au_Si(-1) in the same crystal", "note": "With the hole in the reference the far atoms feel only part of the charge that they do of a hole in the perfect crystal (66% in r²SCAN and 55% in PBEsol). So some charge may have fallen towards that hole, or another final state may lie close by, and this shift is less sure.", "shift_eV": {"r²SCAN": -0.34, "HSE06": -0.42, "PBEsol": -0.3}, "agreement_between_methods": "The three methods agree on the sign. They span 0.12 eV, or 34% of their mean size.", "parts_in_r²SCAN_eV": {"initial_state": -0.49, "screening": 0.15}, "alignment_and_images_included_in_r²SCAN_eV": -0.21, "reference_sites_in_r²SCAN": [{"neighbours": "4 Si at 2.38 to 2.39 Å"}]}, {"line": "Si 2p", "atom": "Si5", "which": "the Si whose bonds the defect changes most, or one of several such, which is on or near a site of its own, 2.4 Å from the nearest part of the defect", "neighbours_in_r²SCAN": "3 Si at 2.32 to 2.36 Å and 1 Au at 2.36 Å", "against": "the line of Si in the perfect crystal", "shift_eV": {"r²SCAN": -1.12, "HSE06": -1.15, "PBEsol": -1.03}, "agreement_between_methods": "The three methods agree on the sign. They span 0.12 eV, or 11% of their mean size.", "parts_in_r²SCAN_eV": {"initial_state": -1.04, "screening": -0.08}, "alignment_and_images_included_in_r²SCAN_eV": -0.41, "reference_sites_in_r²SCAN": [{"neighbours": "4 Si at 2.36 Å"}]}], "structure_in_r²SCAN": {"shape": "One Al lies on a 4-fold site of Si, with 3 Si at 2.43 to 2.44 Å and 1 Au at 2.47 Å. One Au lies 0.31 Å from a 4-fold site of Si, with 3 Si at 2.36 Å and 1 Al at 2.47 Å. Those two atoms are 2.47 Å apart.", "largest_force_eV_per_Å": 0.01, "triplet_above_the_closed_shell_at_this_structure_and_k_point_eV": 0.51, "nearest_and_most_shifted_atoms": {"columns": "atom, x, y and z (Å from the defect's middle), and initial-state shift (eV; Al 2p, Au 4f and Si 2p) from its own site in the perfect crystal, or for one of the defect's own atoms from its reference", "rows": ["Al1 -0.720 0.705 0.718 +0.59", "Au2 0.720 -0.705 -0.718 -0.49", "Si3 1.898 -1.874 0.962 -1.00", "Si4 -0.962 -1.872 -1.895 -1.00", "Si5 1.910 0.952 -1.909 -1.04", "Si6 -2.170 -0.603 2.171 -1.00", "Si7 -2.158 2.161 -0.614 -0.96", "Si8 0.614 2.160 2.158 -0.96", "Si9 0.480 -3.210 -3.223 -0.46", "Si10 3.225 -3.211 -0.480 -0.46", "Si11 3.240 -0.471 -3.239 -0.51", "Si12 -3.566 -1.926 0.830 -0.57", "Si13 -0.829 -1.926 3.566 -0.57", "Si14 -3.569 0.839 -1.940 -0.57", "Si15 1.941 0.839 3.569 -0.57", "Si16 -0.827 3.570 -1.935 -0.57", "Si17 3.296 2.240 -0.559 -0.68", "Si18 0.560 2.239 -3.294 -0.68"]}, "references": {"Al_Si(-1)": "One Al lies on a 4-fold site of Si, with 4 Si at 2.41 to 2.42 Å.", "Au_Si(-1)": "One Au lies on a 4-fold site of Si, with 4 Si at 2.38 to 2.39 Å."}, "primitive_cell_Å": ["0.0000 2.7221 -2.7221", "-2.7221 -2.7221 0.0000", "0.0000 2.7221 2.7221"], "supercell_matrix": [[-3, -6, -3], [-3, 0, 3], [-3, 0, -3]], "nearest_image_Å": 16.3}, "run_times": ["r²SCAN relaxation in VASP, with core levels and a triplet's single point, 3 runs (216 atoms): 602 to 1,322 s each on 16 vCPUs (AMD EPYC).", "r²SCAN relaxation of the perfect cell in VASP, with core levels and Bader charges (216 atoms): 466 s on 16 vCPUs (AMD EPYC).", "r²SCAN single point in VASP, and its Bader charges in critic2 (216 atoms): 447 s on 16 vCPUs (Intel Xeon).", "r²SCAN single points without a core hole and with each, in VASP, from a semilocal warm-up, 4 runs (216 atoms): 481 to 1,248 s each on 16 vCPUs (AMD EPYC, Intel Xeon).", "HSE06 single point without a core hole, in VASP, from a semilocal warm-up, 4 runs (216 atoms): 918 to 1,414 s each on 16 vCPUs (AMD EPYC).", "HSE06 single point with a core hole, in VASP, from a semilocal warm-up, 6 runs (216 atoms): 870 to 1,170 s each on 16 vCPUs (AMD EPYC, Intel Xeon).", "PBEsol single points without a core hole and with each, in VASP, from a semilocal warm-up, 4 runs (216 atoms): 225 to 658 s each on 16 vCPUs (AMD EPYC, Intel Xeon).", "PBEsol single point without a core hole, in VASP, from a semilocal warm-up (216 atoms): 156 s on 16 vCPUs (AMD EPYC)."]}